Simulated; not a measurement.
{"formula": "TiS3", "space_group": "P2_1/m", "property": "relaxed structure and ground state", "method": {"name": "LAK", "program": "VASP 6.6.1", "in_general": "The crystal is relaxed with density functional theory in VASP, a plane-wave PAW code, using LAK, a meta-GGA functional, with spin. DFT starts from a learned potential's guess (PET-MAD or PET-OMat) where that lies near the starting structure, and from the starting structure too where the guess goes far. A few collinear magnetic orders are tried wherever a moment survives, and the relaxation keeps the starting symmetry unless such an order lowers it. All this is at 0 K, for perfectly ordered crystals, without zero-point energy, spin–orbit coupling, a Hubbard U or long-range dispersion forces. VASP gives the energies, forces and stresses, and our own optimiser moves the atoms and the cell, with the stress corrected for the finite cutoff."}, "values": {"volume_Å3_per_atom": 19.79, "density_g_per_cm3": 3.02, "formation_energy_eV_per_atom": -1.086, "band_gap_eV": 0.67, "least_direct_gap_eV": 0.68, "magnetic_order": "none"}, "structure": {"cell": {"a": 5.119, "b": 3.451, "c": 9.039, "beta": 97.4}, "sites": [["Ti", "2e", 0.2164, 0.25, 0.3505], ["S", "2e", 0.0208, 0.25, 0.8176], ["S", "2e", 0.6253, 0.25, 0.8191], ["S", "2e", 0.7387, 0.25, 0.4521]], "relaxed_in": "LAK", "starting_structure": "a measured one from the Crystallography Open Database", "before_relaxation": {"space_group": "P2_1/m", "cell": {"a": 4.948, "b": 3.379, "c": 8.748, "beta": 97.62}, "sites": [["Ti", "2e", 0.2128, 0.25, 0.349], ["S", "2e", 0.0386, 0.25, 0.8236], ["S", "2e", 0.6117, 0.25, 0.827], ["S", "2e", 0.7399, 0.25, 0.4486]]}}, "measured": ["Measured at 293 K: a = 4.948 Å, b = 3.379 Å, c = 8.748 Å and β = 97.62° (Lipatov et al., Nanoscale, 2015; COD 1520546). The relaxed volume is 9.2% larger. In the measured cell, the relaxed fractional coordinates put every atom within 0.11 Å of its measured place. One S atom's nearest S in the measured crystal lies at 2.12 Å, and in the relaxed one those two lie 2.03 Å apart. Either the calculation or the measurement may be at fault, since published coordinates are often much less sure than the cell."], "notes_on_the_results": {"notes": ["Relaxed TiS₃: space group P2_1/m, 8 atoms in the primitive cell, 19.79 Å³ per atom, 3.02 g/cm³", "Neighbours: Ti has 8 S at 2.47 to 2.72 Å. S1 has 1 S at 2.03 Å and 2 Ti at 2.51 Å. S2 has 1 S at 2.03 Å and 2 Ti at 2.51 Å. S3 has 4 Ti (2 at 2.47, 1 at 2.71 and 1 at 2.72 Å). The shortest Ti–Ti distance is 3.45 Å.", "The strongest bonds, judged by their lengths, form layers, and the shortest contact between those is S–S at 3.75 Å.", "Formation energy: −1.086 eV per atom, from ω-Ti (space group P6/mmm, ferrimagnetic in LAK, unlike the real metal; LAK puts this form 16 meV per atom lower than hcp Ti) and orthorhombic S₈ (space group Fddd).", "Magnetism: no moments. No lower state came from starting with parallel or opposed spins.", "Band gap (LAK): 0.67 eV, indirect, from Γ to the zone-boundary point k = (0, 0, 0.5). The least direct gap is 0.68 eV, at the zone-boundary point k = (0, 0, 0.5). Here k is in the reciprocal axes of the conventional cell."]}, "run_times": {"this_calculation": ["VASP, LAK single point, 4 runs (8 atoms): from 51 s (60 k-points, light settings) to 2.4 min (144 k-points) on 4 vCPUs (Intel Xeon), summing to 6.3 min.", "The learned potential PET-OMat, finite-difference Hessian to precondition DFT's relaxation, 2 runs (8 atoms): 7 to 11 s each on 4 vCPUs (AMD EPYC).", "VASP, LAK relaxation, 2 runs (8 atoms): 2.8 min (140 k-points, 3 steps) and 5.3 min (72 k-points, 6 steps) on 16 vCPUs (AMD EPYC).", "VASP, LAK single point with band energies (8 atoms, 140 k-points, bands at 276 k-points): 6.4 min on 16 vCPUs (AMD EPYC).", "Together these used 4.3 vCPU-hours."]}}